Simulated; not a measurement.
{"formula": "NaTlO2", "space_group": "R-3m", "property": "refractive index and optical absorption", "method": {"name": "r²SCAN by independent particles, moved to HSE06's gap, without excitons, local fields, phonons or spin–orbit coupling", "program": "dft", "known_error": "In our tests on 54 crystals with direct gaps over 1.2 eV, it missed the refractive index measured below the gap by 3% on average, while Abbe numbers were about a quarter too high, and absorption near the edge was often only half the measured."}, "notes": ["If p, d or f levels of Tl form a band edge, spin–orbit coupling mixes them, which can brighten a weak or forbidden transition, though not one that parity forbids.", "The onsets share the error of HSE06's gap. In our tests on 150 semiconductors to which it gave 1 to 4 eV, HSE06 missed the measured gap by 0.3 eV on average, and was up to about 1 eV too narrow in ionic ones."], "caution": "Some of these results are doubtful; see the notes after them.", "values": {"refractive_index_at_long_wavelengths": 2.14, "electronic_permittivity": 4.57, "refractive_index_at_589_nm": 2.29, "refractive_index_at_589_nm_by_polarisation": {"across c": 2.32, "along c": 2.21}, "birefringence_at_long_wavelengths": 0.102, "birefringence_at_589_nm": 0.108, "abbe_number": null, "onset_of_direct_absorption_at_1_per_μm_eV": 2.56, "onset_above_band_gap_eV": 0.72, "onset_of_direct_absorption_at_10_per_μm_eV": 3.09, "direct_absorption_at_589_nm_per_μm": 0.16, "efficiency_of_an_ideal_solar_cell_0.5_μm_thick_by_direct_absorption_percent": 10.9}, "structure": {"cell": {"a": 3.366, "c": 16.42}, "sites": [["Na", "3a", 0, 0, 0], ["Tl", "3b", 0, 0, 0.5], ["O", "6c", 0, 0, 0.242]], "relaxed_in": "r²SCAN", "starting_structure": "a calculated one from the Materials Project"}, "ground_state": {"method": "r²SCAN", "program": "dft", "energy_above_hull_meV_per_atom": 0, "magnetic_order": "none"}, "notes_on_the_results": {"notes": ["Every transition is moved up by 0.80 eV, which makes the least direct gap 1.94 eV, as in HSE06. The band gap in HSE06 is 1.84 eV, and without phonons nothing is absorbed between the two.", "The transition across r²SCAN's least direct gap, at Γ, is forbidden or nearly so: its Kane energy 2|p|²/m is under 0.01 eV. The first transition at that point whose mean Kane energy is 1 eV or more lies 0.63 eV higher.", "Direct absorption that is under 1 per μm, but can still matter in a thick piece, begins at the least direct gap of 1.94 eV.", "The polarisations' onsets lie close together: their spread, from where one reaches 1 per μm to where all do, is 0.01 eV.", "Up to 9 eV, the mean ε₂, smoothed, has peaks of 3.2 at 4.5 eV, 5.6 at 6.8 eV and 6.0 at 8.3 eV.", "Light of 589 nm lies above the direct gap, so the index there is the real part of a complex one, which we haven't tested and which can change fast with the wavelength. The mean index rises by 0.1743 from 656 to 486 nm, for an Abbe number of 7.4, which doesn't count, since the crystal absorbs at or near those wavelengths.", "Sunlight (AM1.5G) offers 18.7 mA/cm² above the band gap of 1.84 eV, of which a film 500 nm thick on a mirror, with no reflection at its front, absorbs 7.9 by direct transitions. With only the radiative loss of a perfect absorber with that gap, a film's efficiency would be 10.9%.", "The remaining notes are on the crystal's structure and ground state.", "At its size, the gap in r²SCAN is typically 20 to 40% too narrow, by our tests, and can be under half the real one."]}, "run_times": {"this_property": ["HSE06 single point (4 atoms, 256 k-points): 4 s on 16 vCPUs (AMD EPYC).", "r²SCAN single point with independent-particle optics, 2 runs (4 atoms, 338 k-points): 4 s (1 k-point for the optics, 6 empty bands) and 31 s (13 empty bands) on 4 vCPUs.", "Together these used 3.4 vCPU-minutes."]}}